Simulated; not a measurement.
{"material": "amorphous B₀.₆Y₀.₄O₁.₂₉N₀.₁₄ on Si₃Ge", "family": "amorphous insulators on silicon, germanium and other cubic channels", "design": {"channel": "Si3Ge", "host": "B", "guest": "Y", "share": 0.4, "nitrogen": 0.1}, "what": "one periodic stack of amorphous B₀.₆Y₀.₄O₁.₂₉N₀.₁₄ and Si₃Ge(001), with two interfaces", "formula": "Y22B33Ge24N9O85Si64", "method": "A stack is periodic, with two abrupt interfaces on Si₃Ge(001), and has no native oxide, interlayer, hydrogen or fixed charge. The insulator has just enough extra anions to take the electrons of the faces' cut bonds. The channel is an unstrained, ordered cell of eight atoms, and not a random alloy. The insulator was melted and quenched between the faces by the learned potential PET-MAD, with every mass set to 25 u, under restraints that keep the channel whole, its back bonds free of anions, the anions apart and the film unpolarised. Then r²SCAN relaxed it for up to about eight steps at one k-point, with the channel's inner planes held, and lined up the two sides by the potentials at their atoms. The insulator's edges are medians over 6 cells of the glass alone, which PET-MAD quenched and r²SCAN relaxed. They are from PBE0 with 1/ε∞ of exact exchange, in one snapshot of PET-MAD's zero-point and 300 K vibrations. The channel's edges are HSE06's at r²SCAN's lattice, with the valence edge raised as spin–orbit coupling raises r²SCAN's. The code is our DFT code, but for the channel's lattice and spin–orbit shift and the glass's ε∞, which are VASP's.", "check_against_measurements": {"summary": "This method failed its check, against internal photoemission from one group on 12 channels and photoemission from seven groups on silicon. Between channels, a change in the insulator's conduction edge over the channel's valence edge was 0.68 eV off (root mean square), where 0.5 was allowed and predicting no change gives 0.70. A change of insulator was 0.69 eV off for electrons, against 0.64, and 0.87 for holes, against 0.92. Without silica, both were about twice as far off as predicting no change. Against internal photoemission, the conduction edges of insulators other than silica lay 0.5 eV too low on silicon, on average, and 0.5 eV too high on germanium. Barriers for holes were 0.7 eV too high on average, and Al₂O₃'s and HfO₂'s on silicon 0.9 to 2.3 eV too high. Nine of the alloy channels weren't compared, SiGe among them. The channel's gap, which the barrier for electrons subtracts, is unchecked, as are the density, the permittivity and the bonds.", "properties": {}}, "caveats": ["The potential feels no long-range field, and it sets where the ions near the interface end up, and so the interface's dipole. Melting eight pairs again in r²SCAN moved their mean barriers by up to 0.7 eV, and the standard errors leave that out.", "A stack has a gap if r²SCAN gives it over 0.3 eV at its one k-point. The others are averaged in, and the mean is unsound if they are the majority.", "By our own rule, a cell is partly crystallised if its cations' strongest Bragg peak is over half a perfect crystal's. Glassy ones have 0.15 to 0.4 of it, and some lie between.", "The hybrid's gaps of these glasses can miss those of real films by about 2 eV either way. Silica's is 9.9 eV against a measured 8.9 (Afanas'ev and Stesmans, 2000)."], "this_stack": {"electron_barrier_ev": 2.056, "hole_barrier_ev": 3.889, "r2scan_gap_at_one_k_point_ev": 0.994}, "mean_of_all_stacks": {"electron_barrier_ev": 2.409, "hole_barrier_ev": 3.536, "percent_with_a_gap": 90.0}, "partly_crystallised": false, "strongest_bragg_peak_of_the_cations": 0.124, "mean_atom_of_the_channel_faces": {"bonds_to_insulator_anions": 2.0, "bonds_to_insulator_cations": 0.0, "bonds_along_the_face": 0.0, "share_with_under_four_bonds": 0.062}, "largest_force_left_ev_angstrom": 0.075, "quench_ps": 13.8, "structure_from_learned_potential": {"lattice_angstrom": [[10.99, 0.0, 0.0], [0.0, 10.99, 0.0], [0.0, 0.0, 32.157]], "sites_fractional": [["Si", 0.968, 0.9792, 0.4229], ["Si", 0.3023, 0.2769, 0.4364], ["Si", 0.9709, 0.4687, 0.427], ["Si", 0.279, 0.7844, 0.4376], ["Si", 0.5011, 0.981, 0.4308], ["Si", 0.7656, 0.2649, 0.4261], ["Si", 0.4857, 0.4962, 0.4225], ["Si", 0.7774, 0.7599, 0.4315], ["Ge", 0.1328, 0.3631, 0.392], ["Si", 0.3893, 0.1278, 0.3892], ["Ge", 0.1284, 0.8706, 0.3893], ["Si", 0.3676, 0.6379, 0.3873], ["Ge", 0.6238, 0.3743, 0.3839], ["Si", 0.8696, 0.1246, 0.3823], ["Ge", 0.6284, 0.8608, 0.3871], ["Si", 0.8806, 0.6228, 0.3855], ["Si", 0.0038, 0.2485, 0.3432], ["Ge", 0.252, 0.0053, 0.3449], ["Si", 0.0037, 0.749, 0.3429], ["Ge", 0.2456, 0.5016, 0.3447], ["Si", 0.5006, 0.2479, 0.3417], ["Ge", 0.744, 0.9969, 0.3414], ["Si", 0.4976, 0.7473, 0.3424], ["Ge", 0.7508, 0.504, 0.3415], ["Si", 0.1236, 0.1264, 0.299], ["Si", 0.3764, 0.3736, 0.299], ["Si", 0.1236, 0.6264, 0.299], ["Si", 0.3764, 0.8736, 0.299], ["Si", 0.6236, 0.1264, 0.299], ["Si", 0.8764, 0.3736, 0.299], ["Si", 0.6236, 0.6264, 0.299], ["Si", 0.8764, 0.8736, 0.299], ["Si", 0.9986, 0.0014, 0.2573], ["Si", 0.2514, 0.2486, 0.2573], ["Si", 0.9986, 0.5014, 0.2573], ["Si", 0.2514, 0.7486, 0.2573], ["Si", 0.4986, 0.0014, 0.2573], ["Si", 0.7514, 0.2486, 0.2573], ["Si", 0.4986, 0.5014, 0.2573], ["Si", 0.7514, 0.7486, 0.2573], ["Ge", 0.1236, 0.3736, 0.2145], ["Si", 0.3764, 0.1264, 0.2145], ["Ge", 0.1236, 0.8736, 0.2145], ["Si", 0.3764, 0.6264, 0.2145], ["Ge", 0.6236, 0.3736, 0.2145], ["Si", 0.8764, 0.1264, 0.2145], ["Ge", 0.6236, 0.8736, 0.2145], ["Si", 0.8764, 0.6264, 0.2145], ["Si", 0.9986, 0.2486, 0.1709], ["Ge", 0.2514, 0.0014, 0.1709], ["Si", 0.9986, 0.7486, 0.1709], ["Ge", 0.2514, 0.5014, 0.1709], ["Si", 0.4986, 0.2486, 0.1709], ["Ge", 0.7514, 0.0014, 0.1709], ["Si", 0.4986, 0.7486, 0.1709], ["Ge", 0.7514, 0.5014, 0.1709], ["Si", 0.1236, 0.1264, 0.1282], ["Si", 0.3764, 0.3736, 0.1282], ["Si", 0.1236, 0.6264, 0.1282], ["Si", 0.3764, 0.8736, 0.1282], ["Si", 0.6236, 0.1264, 0.1282], ["Si", 0.8764, 0.3736, 0.1282], ["Si", 0.6236, 0.6264, 0.1282], ["Si", 0.8764, 0.8736, 0.1282], ["Si", 0.0011, 0.0026, 0.0869], ["Si", 0.249, 0.2489, 0.0873], ["Si", 0.9993, 0.5047, 0.0876], ["Si", 0.2539, 0.7437, 0.0862], ["Si", 0.4972, 0.0027, 0.0868], ["Si", 0.7532, 0.2469, 0.0844], ["Si", 0.505, 0.4966, 0.0837], ["Si", 0.7509, 0.7454, 0.0853], ["Ge", 0.0983, 0.3532, 0.0467], ["Si", 0.3699, 0.1237, 0.0445], ["Ge", 0.1155, 0.8629, 0.0466], ["Si", 0.3841, 0.6291, 0.0412], ["Ge", 0.6211, 0.3585, 0.0379], ["Si", 0.8923, 0.1337, 0.0424], ["Ge", 0.617, 0.8712, 0.045], ["Si", 0.8788, 0.6216, 0.0421], ["Si", 0.9852, 0.2292, 0.9825], ["Ge", 0.2599, 0.9678, 0.0041], ["Si", 0.9672, 0.7789, 0.0007], ["Ge", 0.2545, 0.473, 0.0137], ["Si", 0.4599, 0.2607, 0.997], ["Ge", 0.7622, 0.9932, 0.0072], ["Si", 0.4858, 0.7726, 0.9964], ["Ge", 0.7816, 0.4659, 0.9993], ["O", 0.5525, 0.567, 0.6653], ["O", 0.9046, 0.3565, 0.9789], ["O", 0.5578, 0.9318, 0.7262], ["B", 0.159, 0.7492, 0.7044], ["B", 0.5557, 0.8886, 0.6812], ["O", 0.4593, 0.1901, 0.9533], ["Y", 0.2719, 0.1755, 0.9308], ["Y", 0.1238, 0.8117, 0.5358], ["O", 0.5474, 0.2172, 0.5196], ["O", 0.5478, 0.3826, 0.7028], ["B", 0.1013, 0.6802, 0.9301], ["O", 0.9403, 0.9565, 0.7003], ["B", 0.0905, 0.0722, 0.495], ["O", 0.6732, 0.816, 0.5658], ["Y", 0.0195, 0.8269, 0.6383], ["O", 0.9733, 0.6443, 0.7989], ["B", 0.6062, 0.09, 0.8529], ["O", 0.1319, 0.4639, 0.6973], ["Y", 0.8046, 0.6444, 0.5551], ["O", 0.7122, 0.733, 0.901], ["N", 0.8308, 0.2566, 0.8063], ["O", 0.1798, 0.5368, 0.6312], ["O", 0.1471, 0.9334, 0.8313], ["O", 0.6607, 0.5383, 0.5179], ["O", 0.6744, 0.0949, 0.8887], ["Y", 0.5795, 0.391, 0.5558], ["O", 0.644, 0.1293, 0.6508], ["O", 0.774, 0.947, 0.7493], ["Y", 0.7586, 0.9225, 0.5126], ["O", 0.8672, 0.3665, 0.4401], ["O", 0.5633, 0.729, 0.9553], ["O", 0.1262, 0.2484, 0.9709], ["O", 0.2278, 0.2642, 0.732], ["O", 0.9692, 0.4991, 0.6544], ["O", 0.975, 0.0955, 0.8716], ["B", 0.6292, 0.7909, 0.9255], ["O", 0.6264, 0.3161, 0.6168], ["B", 0.2882, 0.296, 0.8454], ["O", 0.3756, 0.9039, 0.5645], ["O", 0.0128, 0.0614, 0.4618], ["N", 0.4861, 0.8832, 0.6468], ["O", 0.274, 0.0255, 0.8798], ["O", 0.1766, 0.8617, 0.6879], ["O", 0.1794, 0.9889, 0.503], ["O", 0.7623, 0.0621, 0.5605], ["O", 0.6286, 0.5755, 0.597], ["Y", 0.1785, 0.919, 0.7634], ["N", 0.4311, 0.2939, 0.765], ["B", 0.8792, 0.3322, 0.7692], ["O", 0.1524, 0.7353, 0.8973], ["O", 0.8616, 0.4408, 0.5705], ["O", 0.7043, 0.2095, 0.4685], ["Y", 0.038, 0.2924, 0.8357], ["B", 0.2575, 0.1544, 0.7136], ["O", 0.2473, 0.2504, 0.8082], ["B", 0.2242, 0.6274, 0.6057], ["O", 0.5086, 0.5699, 0.7378], ["Y", 0.4537, 0.5003, 0.7954], ["O", 0.1515, 0.7293, 0.599], ["B", 0.513, 0.2904, 0.842], ["B", 0.534, 0.5104, 0.7033], ["O", 0.1909, 0.0056, 0.956], ["B", 0.8699, 0.5646, 0.6426], ["O", 0.758, 0.5086, 0.6535], ["B", 0.5235, 0.2943, 0.7341], ["B", 0.8998, 0.9583, 0.74], ["O", 0.2123, 0.2926, 0.878], ["N", 0.5617, 0.0341, 0.477], ["O", 0.641, 0.0258, 0.8195], ["Y", 0.6908, 0.9664, 0.6133], ["Y", 0.3, 0.9933, 0.6239], ["B", 0.9433, 0.1727, 0.9045], ["B", 0.8171, 0.7515, 0.8783], ["Y", 0.4796, 0.0855, 0.7736], ["O", 0.3838, 0.8941, 0.4491], ["O", 0.4321, 0.6966, 0.8194], ["O", 0.3762, 0.8646, 0.9851], ["O", 0.0077, 0.5398, 0.4685], ["B", 0.263, 0.9652, 0.8437], ["O", 0.0796, 0.6712, 0.6832], ["B", 0.0471, 0.5569, 0.5088], ["B", 0.9099, 0.0556, 0.6711], ["O", 0.0889, 0.5631, 0.9412], ["O", 0.8768, 0.6424, 0.8684], ["O", 0.1903, 0.7249, 0.7448], ["B", 0.6518, 0.6109, 0.4834], ["Y", 0.962, 0.0808, 0.5749], ["N", 0.3611, 0.922, 0.8137], ["O", 0.3379, 0.6241, 0.5899], ["B", 0.9545, 0.5949, 0.8357], ["O", 0.0023, 0.4846, 0.8489], ["O", 0.2682, 0.4457, 0.7773], ["Y", 0.7412, 0.291, 0.6842], ["N", 0.0311, 0.2912, 0.5954], ["B", 0.9471, 0.3705, 0.5829], ["O", 0.9394, 0.8974, 0.541], ["B", 0.0957, 0.5437, 0.6649], ["Y", 0.4838, 0.7488, 0.5906], ["Y", 0.0891, 0.9197, 0.902], ["O", 0.0023, 0.3556, 0.7719], ["O", 0.2229, 0.7395, 0.4804], ["O", 0.8817, 0.994, 0.6339], ["O", 0.0363, 0.7691, 0.9555], ["O", 0.3942, 0.3951, 0.4444], ["Y", 0.925, 0.4807, 0.9168], ["O", 0.8734, 0.6751, 0.6231], ["Y", 0.3717, 0.0388, 0.5148], ["B", 0.6837, 0.918, 0.7218], ["O", 0.9427, 0.1301, 0.9444], ["B", 0.6031, 0.1567, 0.4881], ["O", 0.9936, 0.6518, 0.5299], ["O", 0.8661, 0.8615, 0.8686], ["O", 0.6041, 0.199, 0.7332], ["O", 0.0629, 0.1633, 0.522], ["B", 0.5787, 0.2068, 0.6271], ["N", 0.6179, 0.3553, 0.8294], ["O", 0.1141, 0.9692, 0.6024], ["O", 0.3882, 0.3417, 0.5732], ["O", 0.5037, 0.1645, 0.8476], ["O", 0.6054, 0.9126, 0.9195], ["O", 0.4042, 0.3527, 0.8495], ["N", 0.7305, 0.7159, 0.48], ["O", 0.6921, 0.8707, 0.6823], ["B", 0.399, 0.8058, 0.8172], ["O", 0.5644, 0.5806, 0.4544], ["O", 0.7076, 0.0631, 0.9604], ["O", 0.4634, 0.1674, 0.6142], ["O", 0.3616, 0.373, 0.9888], ["N", 0.9152, 0.1779, 0.6804], ["O", 0.2296, 0.1411, 0.6724], ["B", 0.6455, 0.549, 0.6376], ["O", 0.2967, 0.1478, 0.5724], ["O", 0.2793, 0.2211, 0.4824], ["B", 0.6617, 0.022, 0.9245], ["B", 0.7238, 0.3055, 0.8178], ["O", 0.9307, 0.2915, 0.8949], ["O", 0.8608, 0.8746, 0.9881], ["Y", 0.1895, 0.3107, 0.5413], ["O", 0.7629, 0.5287, 0.9507], ["O", 0.8075, 0.3767, 0.7399], ["B", 0.2952, 0.3171, 0.7673], ["Y", 0.8437, 0.0131, 0.8261], ["O", 0.9732, 0.9717, 0.7731], ["O", 0.8644, 0.8835, 0.4443], ["Y", 0.0807, 0.2908, 0.6675], ["B", 0.3855, 0.2257, 0.5862], ["O", 0.1307, 0.4835, 0.5257], ["Y", 0.0982, 0.5356, 0.7583], ["O", 0.3035, 0.0609, 0.7381]]}, "structure_after_r2scan": {"lattice_angstrom": [[10.99, 0.0, 0.0], [0.0, 10.99, 0.0], [0.0, 0.0, 32.157]], "sites_fractional": [["Si", 0.9631, 0.981, 0.4214], ["Si", 0.2992, 0.2769, 0.4342], ["Si", 0.9665, 0.4719, 0.4253], ["Si", 0.2749, 0.7841, 0.4358], ["Si", 0.4969, 0.9814, 0.4288], ["Si", 0.765, 0.2657, 0.4249], ["Si", 0.483, 0.4957, 0.4211], ["Si", 0.7741, 0.7589, 0.4289], ["Ge", 0.1304, 0.3649, 0.3922], ["Si", 0.388, 0.1288, 0.388], ["Ge", 0.1254, 0.8731, 0.3891], ["Si", 0.3664, 0.6385, 0.3866], ["Ge", 0.6224, 0.3749, 0.3835], ["Si", 0.8679, 0.1267, 0.381], ["Ge", 0.625, 0.8608, 0.3862], ["Si", 0.8786, 0.6232, 0.3836], ["Si", 0.0041, 0.2496, 0.3427], ["Ge", 0.2517, 0.0052, 0.3441], ["Si", 0.0037, 0.7496, 0.3422], ["Ge", 0.2454, 0.5013, 0.3442], ["Si", 0.5006, 0.2479, 0.3409], ["Ge", 0.7432, 0.9964, 0.3407], ["Si", 0.4964, 0.7463, 0.3414], ["Ge", 0.7499, 0.5032, 0.3405], ["Si", 0.1236, 0.1264, 0.299], ["Si", 0.3764, 0.3736, 0.299], ["Si", 0.1236, 0.6264, 0.299], ["Si", 0.3764, 0.8736, 0.299], ["Si", 0.6236, 0.1264, 0.299], ["Si", 0.8764, 0.3736, 0.299], ["Si", 0.6236, 0.6264, 0.299], ["Si", 0.8764, 0.8736, 0.299], ["Si", 0.9986, 0.0014, 0.2573], ["Si", 0.2514, 0.2486, 0.2573], ["Si", 0.9986, 0.5014, 0.2573], ["Si", 0.2514, 0.7486, 0.2573], ["Si", 0.4986, 0.0014, 0.2573], ["Si", 0.7514, 0.2486, 0.2573], ["Si", 0.4986, 0.5014, 0.2573], ["Si", 0.7514, 0.7486, 0.2573], ["Ge", 0.1236, 0.3736, 0.2145], ["Si", 0.3764, 0.1264, 0.2145], ["Ge", 0.1236, 0.8736, 0.2145], ["Si", 0.3764, 0.6264, 0.2145], ["Ge", 0.6236, 0.3736, 0.2145], ["Si", 0.8764, 0.1264, 0.2145], ["Ge", 0.6236, 0.8736, 0.2145], ["Si", 0.8764, 0.6264, 0.2145], ["Si", 0.9986, 0.2486, 0.1709], ["Ge", 0.2514, 0.0014, 0.1709], ["Si", 0.9986, 0.7486, 0.1709], ["Ge", 0.2514, 0.5014, 0.1709], ["Si", 0.4986, 0.2486, 0.1709], ["Ge", 0.7514, 0.0014, 0.1709], ["Si", 0.4986, 0.7486, 0.1709], ["Ge", 0.7514, 0.5014, 0.1709], ["Si", 0.1236, 0.1264, 0.1282], ["Si", 0.3764, 0.3736, 0.1282], ["Si", 0.1236, 0.6264, 0.1282], ["Si", 0.3764, 0.8736, 0.1282], ["Si", 0.6236, 0.1264, 0.1282], ["Si", 0.8764, 0.3736, 0.1282], ["Si", 0.6236, 0.6264, 0.1282], ["Si", 0.8764, 0.8736, 0.1282], ["Si", 0.0017, 0.0016, 0.0867], ["Si", 0.2505, 0.2483, 0.087], ["Si", 0.0012, 0.5036, 0.0877], ["Si", 0.2537, 0.7431, 0.0864], ["Si", 0.4975, 0.0017, 0.0865], ["Si", 0.7537, 0.2467, 0.0838], ["Si", 0.5058, 0.4953, 0.0836], ["Si", 0.7508, 0.7456, 0.0852], ["Ge", 0.0972, 0.3517, 0.0465], ["Si", 0.3695, 0.122, 0.0436], ["Ge", 0.1152, 0.8612, 0.046], ["Si", 0.3834, 0.627, 0.0415], ["Ge", 0.6208, 0.358, 0.0364], ["Si", 0.8917, 0.1308, 0.0417], ["Ge", 0.6158, 0.8695, 0.044], ["Si", 0.8796, 0.6208, 0.0424], ["Si", 0.9844, 0.2277, 0.9829], ["Ge", 0.2596, 0.9659, 0.0037], ["Si", 0.9668, 0.7764, 0.0003], ["Ge", 0.2586, 0.4652, 0.0166], ["Si", 0.4593, 0.2581, 0.996], ["Ge", 0.7624, 0.9901, 0.0065], ["Si", 0.4821, 0.7705, 0.9968], ["Ge", 0.7816, 0.4688, 0.9992], ["O", 0.5442, 0.561, 0.6657], ["O", 0.9032, 0.355, 0.979], ["O", 0.5446, 0.9269, 0.7213], ["B", 0.1446, 0.7499, 0.7028], ["B", 0.5446, 0.8839, 0.6765], ["O", 0.46, 0.1906, 0.9516], ["Y", 0.2707, 0.1725, 0.9307], ["Y", 0.1219, 0.812, 0.5342], ["O", 0.5472, 0.2192, 0.5179], ["O", 0.54, 0.3746, 0.7015], ["B", 0.1073, 0.6807, 0.9295], ["O", 0.9309, 0.9599, 0.6984], ["B", 0.0821, 0.0703, 0.4934], ["O", 0.6654, 0.8168, 0.5618], ["Y", 0.0105, 0.8293, 0.6358], ["O", 0.9697, 0.6444, 0.8005], ["B", 0.6001, 0.0795, 0.8514], ["O", 0.1158, 0.4694, 0.6976], ["Y", 0.7997, 0.6478, 0.5528], ["O", 0.7113, 0.7296, 0.9022], ["N", 0.8234, 0.2573, 0.8051], ["O", 0.1716, 0.5388, 0.6311], ["O", 0.1337, 0.936, 0.8293], ["O", 0.6535, 0.5434, 0.5178], ["O", 0.6689, 0.0856, 0.887], ["Y", 0.5825, 0.3892, 0.5547], ["O", 0.6389, 0.1249, 0.6495], ["O", 0.7594, 0.945, 0.7447], ["Y", 0.7559, 0.9236, 0.5094], ["O", 0.8651, 0.3685, 0.4394], ["O", 0.5603, 0.7237, 0.9559], ["O", 0.1222, 0.2485, 0.9669], ["O", 0.2233, 0.2655, 0.7289], ["O", 0.9604, 0.5001, 0.6514], ["O", 0.9653, 0.0946, 0.8713], ["B", 0.6266, 0.7866, 0.9266], ["O", 0.625, 0.3131, 0.616], ["B", 0.2788, 0.2859, 0.8431], ["O", 0.3612, 0.9016, 0.5604], ["O", 0.9975, 0.0618, 0.4622], ["N", 0.4763, 0.8791, 0.6417], ["O", 0.2658, 0.0214, 0.8781], ["O", 0.1647, 0.8628, 0.6869], ["O", 0.1718, 0.9863, 0.4987], ["O", 0.7551, 0.0632, 0.5579], ["O", 0.6188, 0.5788, 0.5969], ["Y", 0.1659, 0.9192, 0.7615], ["N", 0.4244, 0.2847, 0.7636], ["B", 0.8728, 0.33, 0.7682], ["O", 0.1563, 0.74, 0.8969], ["O", 0.8489, 0.439, 0.5687], ["O", 0.7044, 0.2064, 0.4668], ["Y", 0.0283, 0.2885, 0.8354], ["B", 0.2506, 0.1546, 0.7109], ["O", 0.2366, 0.2467, 0.8052], ["B", 0.2169, 0.6284, 0.6052], ["O", 0.5098, 0.5589, 0.7391], ["Y", 0.4489, 0.4955, 0.7966], ["O", 0.1483, 0.7333, 0.5987], ["B", 0.5048, 0.2806, 0.8407], ["B", 0.5294, 0.5022, 0.7034], ["O", 0.1893, 0.0036, 0.9555], ["B", 0.8605, 0.5661, 0.6407], ["O", 0.7498, 0.5106, 0.6522], ["B", 0.5178, 0.2868, 0.7333], ["B", 0.8855, 0.9589, 0.7376], ["O", 0.2034, 0.2804, 0.8758], ["N", 0.5566, 0.0357, 0.4749], ["O", 0.6365, 0.0146, 0.8182], ["Y", 0.6837, 0.964, 0.6096], ["Y", 0.2925, 0.9929, 0.6205], ["B", 0.9357, 0.1723, 0.9046], ["B", 0.8188, 0.7462, 0.8812], ["Y", 0.4725, 0.0774, 0.7711], ["O", 0.3791, 0.8951, 0.4472], ["O", 0.42, 0.6934, 0.817], ["O", 0.375, 0.8635, 0.9834], ["O", 0.9908, 0.5558, 0.4655], ["B", 0.2506, 0.9629, 0.8419], ["O", 0.066, 0.675, 0.6802], ["B", 0.0391, 0.5577, 0.5053], ["B", 0.9024, 0.0561, 0.6683], ["O", 0.1009, 0.5629, 0.9398], ["O", 0.8796, 0.6381, 0.8708], ["O", 0.1747, 0.7237, 0.7431], ["B", 0.647, 0.6128, 0.4822], ["Y", 0.954, 0.0848, 0.5736], ["N", 0.3469, 0.9178, 0.8115], ["O", 0.328, 0.6209, 0.5873], ["B", 0.9559, 0.5936, 0.8375], ["O", 0.0078, 0.4832, 0.8489], ["O", 0.2665, 0.4426, 0.7758], ["Y", 0.7361, 0.2886, 0.6828], ["N", 0.0254, 0.2953, 0.5926], ["B", 0.9382, 0.3721, 0.5807], ["O", 0.9337, 0.8954, 0.5404], ["B", 0.0834, 0.5477, 0.6643], ["Y", 0.4734, 0.7475, 0.585], ["Y", 0.0837, 0.9201, 0.903], ["O", 0.9961, 0.3526, 0.7713], ["O", 0.2211, 0.7386, 0.4791], ["O", 0.8727, 0.993, 0.6316], ["O", 0.0353, 0.7649, 0.9547], ["O", 0.3911, 0.3944, 0.4428], ["Y", 0.935, 0.4765, 0.9192], ["O", 0.8645, 0.6766, 0.6211], ["Y", 0.363, 0.0401, 0.5107], ["B", 0.6711, 0.9145, 0.7171], ["O", 0.9398, 0.1292, 0.9441], ["B", 0.601, 0.1568, 0.4863], ["O", 0.9935, 0.648, 0.5305], ["O", 0.8688, 0.8561, 0.8714], ["O", 0.6, 0.1927, 0.7325], ["O", 0.0607, 0.1606, 0.5214], ["B", 0.576, 0.2033, 0.6254], ["N", 0.6081, 0.3484, 0.8288], ["O", 0.1061, 0.9725, 0.6005], ["O", 0.3885, 0.3405, 0.5705], ["O", 0.4982, 0.1541, 0.8454], ["O", 0.6006, 0.9075, 0.9204], ["O", 0.395, 0.3408, 0.8476], ["N", 0.7273, 0.7156, 0.4777], ["O", 0.6802, 0.8658, 0.6778], ["B", 0.3854, 0.8022, 0.8152], ["O", 0.5598, 0.5796, 0.4536], ["O", 0.7083, 0.0599, 0.959], ["O", 0.4633, 0.1637, 0.6103], ["O", 0.3597, 0.3693, 0.9878], ["N", 0.9113, 0.1792, 0.6757], ["O", 0.2236, 0.1427, 0.6695], ["B", 0.6357, 0.5497, 0.6373], ["O", 0.2936, 0.1478, 0.5698], ["O", 0.2746, 0.2203, 0.4804], ["B", 0.6584, 0.0168, 0.9241], ["B", 0.7156, 0.3028, 0.817], ["O", 0.9208, 0.2904, 0.8941], ["O", 0.8612, 0.872, 0.9864], ["Y", 0.1847, 0.3111, 0.5391], ["O", 0.773, 0.5328, 0.9502], ["O", 0.8036, 0.3738, 0.7379], ["B", 0.29, 0.313, 0.7656], ["Y", 0.8393, 0.0033, 0.828], ["O", 0.9569, 0.9693, 0.7714], ["O", 0.8598, 0.8832, 0.4416], ["Y", 0.0756, 0.2959, 0.6654], ["B", 0.3846, 0.2242, 0.583], ["O", 0.1213, 0.4752, 0.5173], ["Y", 0.0937, 0.532, 0.7606], ["O", 0.2938, 0.06, 0.7356]]}, "definitions": "The barrier for holes is the channel's valence edge less the insulator's, and that for electrons is the insulator's conduction edge less the channel's. By our own rule, the glass's valence edge passes over one filled level for every 20 anions, which in oxides usually puts it 0.2 to 0.7 eV under the highest, and with nitrogen can put it further. Its conduction edge passes over up to as many empty levels that are spread over fewer than ten atoms.", "run_times": ["r²SCAN and HSE06 on the channel's crystal in our DFT code (8 atoms): 120 s on 16 vCPUs (Intel Xeon).", "melt, quench and vibrations of the glass with PET-MAD, 6 runs (114 atoms): 2,441 to 2,933 s each on 4 vCPUs (AMD EPYC).", "r²SCAN relaxation of the glass in our DFT code, 6 runs (114 atoms): 241 to 974 s each on 16 vCPUs (AMD EPYC, Intel Xeon).", "levels of the glass in our DFT code, once with HSE06 and twice with dielectric-dependent PBE0, 6 runs (114 atoms): 187 to 387 s each on 16 vCPUs (AMD EPYC, Intel Xeon).", "melt and quench of the insulator on the channel with PET-MAD, 10 runs (237 atoms): 617 to 4,186 s each on 16 vCPUs (AMD EPYC, Intel Xeon).", "r²SCAN relaxation of the stack in our DFT code, 10 runs (237 atoms): 182 to 443 s each on 16 vCPUs (AMD EPYC, Intel Xeon)."]}